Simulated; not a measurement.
{"material": "KTa₀.₂₅Nb₀.₇₅O₃/PbHfO₃ on PbHfO₃(001)", "family": "junctions of perovskite oxides", "design": {"substrate": "PbHfO3", "face": "001", "first": "KTa0.25Nb0.75O3", "second": "PbHfO3"}, "junction": "KTa₀.₂₅Nb₀.₇₅O₃/PbHfO₃ on PbHfO₃(001)", "structure": "perovskite", "substrate": "PbHfO₃", "face": "(001)", "method": {"program": "dft", "version": "0.2.0 for most permittivities and relaxations of superlattices", "settings": "PAW at 520 eV. Each layer is relaxed in r²SCAN as a strained bulk crystal. Its band edges are those of a dielectric-dependent hybrid, which is PBE0 with its share of exact exchange set once to the inverse of the layer's electronic permittivity in r²SCAN. r²SCAN adds the shifts from a finer k-mesh and from spin–orbit coupling. The potentials at the atoms of an r²SCAN superlattice line up the two layers, whose middles are held while the interfaces relax, and the barriers are the mean of its two interfaces'."}, "check_against_measurements": {"summary": "The barrier for holes was compared with five measured junctions (Schafranek et al., 2011; Treske et al., 2015; Baniecki et al., 2017; Kim et al., 2019; Hoffmann et al., 2026), which are too few for a verdict. Two of the five are photoemission values that their authors think 0.3 and 0.4 eV too small, and two more junctions were left out since laboratories disagree. Its mean error was 0.58 eV in a value, more than the measured values' mean size of 0.34 eV, and 0.43 eV in a change between two junctions, which beats predicting no change (0.73 eV) only through one of the five. Two barriers calculated as 1.1 eV were measured as 0.16 and 0.30 eV, and one calculated as −0.54 eV as 0.15 eV. HSE06, which hadn't been chosen beforehand, did better on the same five, with 0.37 eV in a value and 0.16 eV in a change. The barrier for electrons did worse than predicting no change, with a mean error of 1.2 eV on six junctions, whose values were derived from valence offsets and gaps, or from tunnelling fits that their authors call underestimates (Kim et al., 2017 and 2019; Cho et al., 2021). Alloys and the gaps are unchecked.", "properties": {"barrier for holes": {"bar": "missed, with too few cases, an error in a change of 0.43 eV, against a bar of 0.35 and 0.73 for predicting no change, and an error in a value of 0.58 eV, against a bar of 0.17", "least_change_taken_as_resolved": "0.75 eV"}}, "failed": {"barrier for electrons": "an error in a change of 0.83 eV, against a bar of 0.13 and 0.27 for predicting no change"}}, "warnings": "An alloy is one small ordered cell, the interfaces are undoped, and the atoms don't vibrate. Whether a layer could be grown, or would relax its strain, separate or take another structure, is untested. Each bulk layer keeps a centre of inversion, so a ferroelectric is calculated unpolarised. The superlattice's free planes can polarise. In five junctions with a titanate, barring their moves in the plane changed the r²SCAN line-up by up to 0.05 eV. Relaxed in the DFT code's r²SCAN, eleven alloys' lattice constants lay from 0.1% below to 0.8% above the interpolated ones, so an alloy's strains can be out by that much. Two B cations in equal amounts are in rock-salt order, whose gap may be far from a random alloy's. The layers share an AO plane at one interface and a BO₂ plane at the other, and the barriers are the mean of the two. Those planes leave no charge even where the cations' valences differ, so any electron gas is left out.", "definitions": "The barrier for electrons is the second layer's conduction edge less the first's, and that for holes is the first's valence edge less the second's. Of the four methods, the last is the result, and the only one that the check against measurements speaks of. The substrate only sets the lattice in the plane. Strain is positive under tension, against a lattice that in an alloy is interpolated linearly between calculated ones.", "barriers_from_the_first_layer_into_the_second_eV": {"r²SCAN": {"electrons": 1.553, "holes": -0.242}, "HSE06": {"electrons": 1.503, "holes": -0.487}, "dielectric-dependent hybrid": {"electrons": 1.468, "holes": -0.434}, "that hybrid with spin–orbit coupling": {"electrons": 1.119, "holes": -0.425}}, "calculated_alignment": "staggered (type II)", "layers": [{"material": "KTa₀.₂₅Nb₀.₇₅O₃", "is_an_ordered_model_of_an_alloy": true, "strains_along_the_cell_vectors_in_the_plane_percent": [2.92, 2.92], "principal_strains_in_the_plane_percent": [2.92, 2.92], "strain_along_the_growth_percent": -1.0, "mean_bonds_A": {"Ta–O": 2.026, "Nb–O": 2.031}, "mean_B_O_B_angles_degrees": {"in the plane": 180.0, "across the plane": 180.0}, "electronic_permittivity_r2scan": 5.68, "share_of_exact_exchange": 0.176, "orbitals_of_the_edges_r2scan": {"valence": {"O 2p": 1.0}, "conduction": {"Ta 5d": 0.019, "Nb 4d": 0.981}}, "gap_eV": {"r²SCAN": 1.813, "HSE06": 2.68, "dielectric-dependent hybrid": 2.809, "that hybrid with spin–orbit coupling": 2.79}, "structure_before_relaxing_A": {"symbols": ["O", "O", "O", "O", "O", "O", "O", "O", "O", "O", "O", "O", "Ta", "Nb", "Nb", "Nb", "K", "K", "K", "K"], "cell": [[5.814, 0.0, 0.0], [0.0, 5.814, 0.0], [0.0, 0.0, 7.852182]], "positions": [[1.30815, 1.59885, -0.196302], [4.21515, 1.30815, 0.196302], [1.59885, 4.50585, -0.196302], [4.50585, 4.21515, 0.196302], [0.290704, 0.0, 1.963045], [2.616296, 2.907, 1.963045], [1.30815, 1.59885, 4.122393], [4.21515, 1.30815, 3.729789], [1.59885, 4.50585, 4.122393], [4.50585, 4.21515, 3.729789], [-0.290704, 0.0, 5.889136], [3.197704, 2.907, 5.889136], [0.0, 0.0, 0.0], [2.907, 2.907, 0.0], [0.0, 0.0, 3.926091], [2.907, 2.907, 3.926091], [2.907, 0.0, 1.963045], [0.0, 2.907, 1.963045], [2.907, 0.0, 5.889136], [0.0, 2.907, 5.889136]]}, "structure_after_relaxing_A": {"symbols": ["O", "O", "O", "O", "O", "O", "O", "O", "O", "O", "O", "O", "Ta", "Nb", "Nb", "Nb", "K", "K", "K", "K"], "cell": [[5.814, 0.0, 0.0], [0.0, 5.814, 0.0], [1.3e-05, 0.000463, 7.908885]], "positions": [[1.449122, 1.449524, 7.908896], [4.364927, 1.449101, 2.9e-05], [1.449087, 4.365362, 7.908855], [4.364892, 4.364939, -1.2e-05], [4.7e-05, 0.000133, 1.979319], [2.906973, 2.9071, 1.973758], [1.454904, 1.455115, 3.9544], [4.359098, 1.455139, 3.954413], [1.454915, 4.359325, 3.954471], [4.359109, 4.359349, 3.954484], [5.813966, 0.00033, 5.929566], [2.90704, 2.907363, 5.935126], [0.0, 0.0, 0.0], [2.907, 2.907, 0.0], [7e-06, 0.000232, 3.954442], [2.907007, 2.907232, 3.954442], [2.907151, -7.8e-05, 1.980457], [-0.000127, 2.907203, 1.98045], [2.906862, 0.000541, 5.928428], [0.00014, 2.907261, 5.928434]]}}, {"material": "PbHfO₃", "is_an_ordered_model_of_an_alloy": false, "strains_along_the_cell_vectors_in_the_plane_percent": [0.0, 0.0], "principal_strains_in_the_plane_percent": [0.0, 0.0], "strain_along_the_growth_percent": -0.1, "mean_bonds_A": {"Hf–O": 2.089}, "mean_B_O_B_angles_degrees": {"in the plane": 159.4, "across the plane": 159.1}, "electronic_permittivity_r2scan": 5.77, "share_of_exact_exchange": 0.173, "orbitals_of_the_edges_r2scan": {"valence": {"O 2p": 0.765, "Pb 6s": 0.226}, "conduction": {"O 2s": 0.151, "O 2p": 0.065, "Hf 5s": 0.009, "Hf 6s": 0.007, "Hf 5d": 0.074, "Pb 6p": 0.692}}, "gap_eV": {"r²SCAN": 3.124, "HSE06": 3.696, "dielectric-dependent hybrid": 3.843, "that hybrid with spin–orbit coupling": 3.484}, "structure_before_relaxing_A": {"symbols": ["O", "O", "O", "O", "O", "O", "O", "O", "O", "O", "O", "O", "Hf", "Hf", "Hf", "Hf", "Pb", "Pb", "Pb", "Pb"], "cell": [[5.814, 0.0, 0.0], [0.0, 5.814, 0.0], [0.0, 0.0, 8.222]], "positions": [[1.30815, 1.59885, -0.205556], [4.21515, 1.30815, 0.205556], [1.59885, 4.50585, -0.205556], [4.50585, 4.21515, 0.205556], [0.290692, 0.0, 2.0555], [2.616308, 2.907, 2.0555], [1.30815, 1.59885, 4.316556], [4.21515, 1.30815, 3.905444], [1.59885, 4.50585, 4.316556], [4.50585, 4.21515, 3.905444], [-0.290692, 0.0, 6.1665], [3.197692, 2.907, 6.1665], [0.0, 0.0, 0.0], [2.907, 2.907, 0.0], [0.0, 0.0, 4.111], [2.907, 2.907, 4.111], [2.907, 0.0, 2.0555], [0.0, 2.907, 2.0555], [2.907, 0.0, 6.1665], [0.0, 2.907, 6.1665]]}, "structure_after_relaxing_A": {"symbols": ["O", "O", "O", "O", "O", "O", "O", "O", "O", "O", "O", "O", "Hf", "Hf", "Hf", "Hf", "Pb", "Pb", "Pb", "Pb"], "cell": [[5.814, 0.0, 0.0], [0.0, 5.814, 0.0], [0.0, 0.0, 8.213996]], "positions": [[1.283316, 1.622323, 7.927614], [4.190316, 1.284677, 0.286381], [1.623684, 4.529323, 7.927614], [4.530684, 4.191677, 0.286381], [0.377226, 0.03562, 2.053499], [2.529774, 2.94262, 2.053499], [1.283316, 1.622323, 4.393379], [4.190316, 1.284677, 3.820616], [1.623684, 4.529323, 4.393379], [4.530684, 4.191677, 3.820616], [5.436774, -0.03562, 6.160497], [3.284226, 2.87138, 6.160497], [0.0, -0.0, 0.0], [2.907, 2.907, 0.0], [0.0, -0.0, 4.106998], [2.907, 2.907, 4.106998], [2.946276, -0.061024, 2.053499], [-0.039276, 2.845976, 2.053499], [2.867724, 0.061024, 6.160497], [0.039276, 2.968024, 6.160497]]}}], "superlattice": {"thicknesses_A": {"KTa₀.₂₅Nb₀.₇₅O₃": 21.7, "PbHfO₃": 26.7}, "atoms_held": [1, 3, 6, 8, 11, 14, 17, 20, 23, 26, 29, 31, 34, 36, 39, 42, 45, 48, 51, 53, 56, 59, 63, 66, 70, 73, 76, 79, 82, 85, 89, 92, 95, 98, 102, 105, 108, 111, 115, 118], "structure_before_relaxing_A": {"symbols": ["O", "O", "O", "O", "O", "O", "O", "O", "O", "O", "O", "O", "O", "O", "O", "O", "O", "O", "O", "O", "O", "O", "O", "O", "O", "O", "O", "O", "O", "O", "O", "O", "O", "Ta", "Ta", "Ta", "Nb", "Nb", "Nb", "Nb", "Nb", "Nb", "Nb", "Nb", "K", "K", "K", "K", "K", "K", "K", "K", "K", "K", "K", "O", "O", "O", "O", "O", "O", "O", "O", "O", "O", "O", "O", "O", "O", "O", "O", "O", "O", "O", "O", "O", "O", "O", "O", "O", "O", "O", "O", "O", "O", "O", "O", "O", "O", "O", "O", "O", "O", "O", "Hf", "Hf", "Hf", "Hf", "Hf", "Hf", "Hf", "Hf", "Hf", "Hf", "Hf", "Hf", "Hf", "Pb", "Pb", "Pb", "Pb", "Pb", "Pb", "Pb", "Pb", "Pb", "Pb", "Pb", "Pb", "Pb"], "cell": [[5.814, 0.0, 0.0], [0.0, 5.814, 0.0], [3.6e-05, 0.001273, 48.444921]], "positions": [[1.449109, 1.449061, 1.1e-05], [1.449122, 1.449524, 7.908896], [1.449135, 1.449987, 15.817781], [4.36494, 1.449564, 7.908914], [4.364953, 1.450027, 15.817799], [1.44911, 4.366172, 48.444891], [1.449087, 4.365362, 7.908855], [1.4491, 4.365825, 15.81774], [4.364905, 4.365402, 7.908873], [4.364918, 4.365865, 15.817758], [4.7e-05, 0.000133, 1.979319], [6e-05, 0.000596, 9.888204], [7.3e-05, 0.001059, 17.797089], [2.906973, 2.9071, 1.973758], [2.906986, 2.907563, 9.882643], [2.906999, 2.908026, 17.791528], [1.454904, 1.455115, 3.9544], [1.454917, 1.455578, 11.863285], [1.45493, 1.456041, 19.77217], [4.359098, 1.455139, 3.954413], [4.359111, 1.455602, 11.863298], [4.359124, 1.456065, 19.772183], [1.454915, 4.359325, 3.954471], [1.454928, 4.359788, 11.863356], [1.454941, 4.360251, 19.772241], [4.359109, 4.359349, 3.954484], [4.359122, 4.359812, 11.863369], [4.359135, 4.360275, 19.772254], [5.813966, 0.00033, 5.929566], [5.813979, 0.000793, 13.838451], [2.90704, 2.907363, 5.935126], [2.907053, 2.907826, 13.844011], [2.907066, 2.908289, 21.752896], [-0.0, -0.0, 0.0], [1.3e-05, 0.000463, 7.908885], [2.6e-05, 0.000926, 15.81777], [2.907013, 2.907463, 7.908885], [2.907026, 2.907926, 15.81777], [7e-06, 0.000232, 3.954442], [2e-05, 0.000695, 11.863327], [3.3e-05, 0.001158, 19.772212], [2.907007, 2.907232, 3.954442], [2.90702, 2.907695, 11.863327], [2.907033, 2.908158, 19.772212], [2.907151, 5.813922, 1.980457], [2.907164, 0.000385, 9.889342], [2.907177, 0.000848, 17.798227], [5.813873, 2.907203, 1.98045], [5.813886, 2.907666, 9.889335], [5.813899, 2.908129, 17.79822], [2.906862, 0.000541, 5.928428], [2.906875, 0.001004, 13.837313], [0.00014, 2.907261, 5.928434], [0.000153, 2.907724, 13.837319], [0.000166, 2.908187, 21.746204], [1.283352, 1.623596, 23.516551], [1.283352, 1.623596, 31.730547], [1.283352, 1.623596, 39.944543], [4.190352, 1.28595, 24.089314], [4.190352, 1.28595, 32.30331], [4.190352, 1.28595, 40.517306], [4.190316, 1.284677, 0.286381], [1.62372, 4.530596, 23.516551], [1.62372, 4.530596, 31.730547], [1.62372, 4.530596, 39.944543], [4.53072, 4.19295, 24.089314], [4.53072, 4.19295, 32.30331], [4.53072, 4.19295, 40.517306], [4.530684, 4.191677, 0.286381], [0.377262, 0.036893, 25.856432], [0.377262, 0.036893, 34.070428], [0.377262, 0.036893, 42.284424], [2.52981, 2.943893, 25.856432], [2.52981, 2.943893, 34.070428], [2.52981, 2.943893, 42.284424], [1.283352, 1.623596, 28.196312], [1.283352, 1.623596, 36.410308], [1.283352, 1.623596, 44.624304], [4.190352, 1.28595, 27.623549], [4.190352, 1.28595, 35.837545], [4.190352, 1.28595, 44.051541], [1.62372, 4.530596, 28.196312], [1.62372, 4.530596, 36.410308], [1.62372, 4.530596, 44.624304], [4.53072, 4.19295, 27.623549], [4.53072, 4.19295, 35.837545], [4.53072, 4.19295, 44.051541], [5.43681, 5.779653, 21.749434], [5.43681, 5.779653, 29.96343], [5.43681, 5.779653, 38.177426], [5.43681, 5.779653, 46.391422], [3.284262, 2.872653, 29.96343], [3.284262, 2.872653, 38.177426], [3.284262, 2.872653, 46.391422], [3.6e-05, 0.001273, 23.802933], [3.6e-05, 0.001273, 32.016929], [3.6e-05, 0.001273, 40.230925], [2.907036, 2.908273, 23.802933], [2.907036, 2.908273, 32.016929], [2.907036, 2.908273, 40.230925], [2.907, 2.907, 0.0], [3.6e-05, 0.001273, 27.909931], [3.6e-05, 0.001273, 36.123927], [3.6e-05, 0.001273, 44.337923], [2.907036, 2.908273, 27.909931], [2.907036, 2.908273, 36.123927], [2.907036, 2.908273, 44.337923], [2.946312, 5.754249, 25.856432], [2.946312, 5.754249, 34.070428], [2.946312, 5.754249, 42.284424], [5.77476, 2.847249, 25.856432], [5.77476, 2.847249, 34.070428], [5.77476, 2.847249, 42.284424], [2.86776, 0.062297, 21.749434], [2.86776, 0.062297, 29.96343], [2.86776, 0.062297, 38.177426], [2.86776, 0.062297, 46.391422], [0.039312, 2.969297, 29.96343], [0.039312, 2.969297, 38.177426], [0.039312, 2.969297, 46.391422]]}, "structure_after_relaxing_A": {"symbols": ["O", "O", "O", "O", "O", "O", "O", "O", "O", "O", "O", "O", "O", "O", "O", "O", "O", "O", "O", "O", "O", "O", "O", "O", "O", "O", "O", "O", "O", "O", "O", "O", "O", "Ta", "Ta", "Ta", "Nb", "Nb", "Nb", "Nb", "Nb", "Nb", "Nb", "Nb", "K", "K", "K", "K", "K", "K", "K", "K", "K", "K", "K", "O", "O", "O", "O", "O", "O", "O", "O", "O", "O", "O", "O", "O", "O", "O", "O", "O", "O", "O", "O", "O", "O", "O", "O", "O", "O", "O", "O", "O", "O", "O", "O", "O", "O", "O", "O", "O", "O", "O", "Hf", "Hf", "Hf", "Hf", "Hf", "Hf", "Hf", "Hf", "Hf", "Hf", "Hf", "Hf", "Hf", "Pb", "Pb", "Pb", "Pb", "Pb", "Pb", "Pb", "Pb", "Pb", "Pb", "Pb", "Pb", "Pb"], "cell": [[5.814, 0.0, 0.0], [0.0, 5.814, 0.0], [3.6e-05, 0.001273, 48.444921]], "positions": [[1.436541, 1.407596, -0.198279], [1.449122, 1.449524, 7.908896], [1.420501, 1.416352, 15.812769], [4.36494, 1.449564, 7.908914], [4.402372, 1.422873, 15.824143], [1.410396, 4.401645, 48.256142], [1.449087, 4.365362, 7.908855], [1.484567, 4.340342, 15.804346], [4.364905, 4.365402, 7.908873], [4.333224, 4.329901, 15.822298], [0.070774, -0.020056, 1.96132], [6e-05, 0.000596, 9.888204], [-0.004694, -0.043755, 17.789745], [2.845996, 2.865378, 2.030804], [2.906986, 2.907563, 9.882643], [2.848206, 2.882034, 17.777622], [1.411803, 1.430245, 3.986584], [1.454917, 1.455578, 11.863285], [1.430995, 1.408347, 19.790745], [4.407005, 1.423614, 3.943531], [4.359111, 1.455602, 11.863298], [4.340922, 1.488967, 19.705234], [1.485238, 4.34832, 3.988752], [1.454928, 4.359788, 11.863356], [1.432917, 4.392358, 19.804776], [4.324309, 4.343127, 3.944855], [4.359122, 4.359812, 11.863369], [4.319122, 4.341178, 19.726788], [5.804249, -0.022312, 5.934429], [5.813979, 0.000793, 13.838451], [2.915921, 2.874645, 5.94713], [2.907053, 2.907826, 13.844011], [2.965578, 2.830598, 21.698336], [-0.04558, 0.029203, 0.001565], [1.3e-05, 0.000463, 7.908885], [0.007386, 0.179555, 15.813421], [2.907013, 2.907463, 7.908885], [2.909073, 3.100236, 15.816347], [0.006734, 0.215176, 3.970476], [2e-05, 0.000695, 11.863327], [0.209355, -0.00069, 19.75683], [2.899763, 3.134646, 3.954127], [2.90702, 2.907695, 11.863327], [3.120219, 2.916955, 19.755678], [2.897345, 5.907713, 1.991162], [2.907164, 0.000385, 9.889342], [2.966024, 0.064755, 17.771061], [5.806521, 2.984964, 1.995916], [5.813886, 2.907666, 9.889335], [5.877921, 2.955932, 17.777054], [2.910963, 0.063098, 5.960699], [2.906875, 0.001004, 13.837313], [-0.00382, 2.965651, 5.960877], [0.000153, 2.907724, 13.837319], [0.083925, 2.938298, 21.751119], [1.30982, 1.614387, 23.761411], [1.283352, 1.623596, 31.730547], [1.279185, 1.626038, 39.946089], [4.163941, 1.228581, 23.859668], [4.190352, 1.28595, 32.30331], [4.185411, 1.282938, 40.490741], [4.426687, 1.447055, 0.026768], [1.720867, 4.60006, 23.589732], [1.62372, 4.530596, 31.730547], [1.61795, 4.527267, 39.974086], [4.564727, 4.174528, 23.964643], [4.53072, 4.19295, 32.30331], [4.532551, 4.190958, 40.502646], [4.385529, 4.41781, 0.002109], [0.327179, -0.188986, 25.851269], [0.377262, 0.036893, 34.070428], [0.325732, 0.136117, 42.292864], [2.633494, 3.098173, 25.855383], [2.52981, 2.943893, 34.070428], [2.554794, 2.796976, 42.28377], [1.297534, 1.62069, 28.127237], [1.283352, 1.623596, 36.410308], [1.240038, 1.66458, 44.589459], [4.196563, 1.284506, 27.663011], [4.190352, 1.28595, 35.837545], [4.142396, 1.230877, 44.129791], [1.645047, 4.543249, 28.186385], [1.62372, 4.530596, 36.410308], [1.671478, 4.578696, 44.53531], [4.568262, 4.168412, 27.684005], [4.53072, 4.19295, 35.837545], [4.591457, 4.128837, 44.173249], [5.608298, 5.807791, 21.690471], [5.468028, 5.721315, 29.961165], [5.43681, 5.779653, 38.177426], [5.604704, 5.828927, 46.42468], [3.283516, 2.946204, 29.967335], [3.284262, 2.872653, 38.177426], [3.183334, 2.778611, 46.38139], [0.064358, 0.015908, 23.794807], [3.6e-05, 0.001273, 32.016929], [-0.00922, -0.010853, 40.222951], [2.902616, 2.905986, 23.803627], [2.907036, 2.908273, 32.016929], [2.921118, 2.927374, 40.22071], [2.894665, 2.965492, -0.008344], [-0.019114, 0.035128, 27.91909], [3.6e-05, 0.001273, 36.123927], [0.007707, -0.017295, 44.348693], [2.926459, 2.889399, 27.923831], [2.907036, 2.908273, 36.123927], [2.889495, 2.941463, 44.33332], [2.854743, 5.655091, 25.81226], [2.946312, 5.754249, 34.070428], [2.931698, 5.90543, 42.294886], [5.793143, 3.055758, 25.837729], [5.77476, 2.847249, 34.070428], [5.829237, 2.756889, 42.296113], [3.102092, 0.103746, 21.873963], [2.846293, -0.011053, 29.951669], [2.86776, 0.062297, 38.177426], [2.857885, 0.182766, 46.42149], [0.019878, 3.033844, 29.940601], [0.039312, 2.969297, 38.177426], [-0.064645, 2.929706, 46.424984]]}}, "run_times": ["r²SCAN relaxation of a strained layer in the DFT code, 4 runs (20 atoms): 31 to 100 s each on 16 vCPUs (AMD EPYC).", "r²SCAN bands and permittivity of a strained layer in the DFT code (20 atoms): 266 s on 16 vCPUs (AMD EPYC).", "r²SCAN, HSE06, dielectric-dependent hybrid and spin–orbit levels of a strained layer in the DFT code, 2 runs (20 atoms): 148 to 195 s each on 16 vCPUs (AMD EPYC).", "r²SCAN bands and permittivity of a strained layer in the DFT code (20 atoms): 128 s on 16 vCPUs (Intel Xeon).", "r²SCAN relaxation of the superlattice (120 atoms): 410 s on 16 vCPUs (AMD EPYC)."]}